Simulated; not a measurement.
{"formula": "FrZnCmSe3", "space_group": "Cmcm", "property": "band gap", "method": {"name": "HSE06, without phonons or spin–orbit coupling, but for the values that name the coupling", "program": "dft", "known_error": "We have no test on such magnets, and in our tests on four magnetic dioxides of actinides HSE06 missed the measured gap by 0.3 eV on average."}, "notes": ["Whether the gap is direct is judged in the zone of the magnetic cell, which is twice as large as the crystal's primitive cell and folds its bands.", "That is with the moments along c, and is only an estimate, since a magnet's band edges may be other states in the two methods.", "The remaining notes are on the crystal's structure and ground state.", "Nearly all the compounds of Cm and Fr from which the hull is built are copies of like elements' compounds, so a missing competing phase is likelier than usual.", "r²SCAN+rVV10 can choose the wrong magnetic order, or give one to a crystal that really has none."], "caution": "The crystal's structure or ground state is in some doubt; see the notes after the results.", "values": {"band_gap_eV": 2.95, "gap_type": "direct", "least_direct_gap_eV": 2.95, "band_gap_with_spin_orbit_eV": 2.75}, "structure": {"cell": {"a": 4.196, "b": 16.098, "c": 11.111}, "sites": [["Fr", "4c", 0, 0.2604, 0.25], ["Zn", "4c", 0, 0.5412, 0.25], ["Cm", "4a", 0, 0, 0], ["Se", "4c", 0, 0.9482, 0.25], ["Se", "8f", 0, 0.3815, 0.5621]], "relaxed_in": "r²SCAN+rVV10", "starting_structure": "a guess, made by putting other elements into another crystal's structure, with its cell estimated from like compounds, by learned potentials and a fit to DFT's volumes"}, "ground_state": {"method": "r²SCAN+rVV10", "program": "dft", "energy_above_hull_meV_per_atom": 0, "band_gap_eV": 2.45, "band_gap_with_spin_orbit_eV": 2.26, "magnetic_order": "antiferromagnetic"}, "notes_on_the_results": {"notes": ["The gap with spin–orbit coupling is HSE06's, less the 0.20 eV that the coupling takes from the gap in r²SCAN+rVV10 on this structure.", "The remaining notes are on the crystal's structure and ground state.", "The ground state's band edges weren't searched for again with spin–orbit coupling, so its gap with that may be too wide."]}, "run_times": {"this_property": ["HSE06 single point with band energies (24 atoms, 6 k-points, bands at 3 k-points, spin-polarised): 11 min on 32 vCPUs (Intel Xeon)."]}}